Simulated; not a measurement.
{"formula": "ScRhPtSn", "space_group": "F-43m", "property": "relaxed structure and formation energy", "method": {"name": "r²SCAN", "program": "our DFT code", "known_error": "On alloys and other crystals with few anions or none in our tests, it missed measured formation enthalpies by 0.05 eV per atom and volumes by 1.5% on average. Its competing phases and elements may have used any of our builds. Put on one zero, their energies agreed within 0.13 meV per atom in nine of ten, but about one magnetic run in fifty ended in another state."}, "notes": ["A learned potential took the relaxation's first steps, and DFT finished it. No distortion of lower symmetry was looked for, except any that an order of spins or orbitals brings, so the crystal may be unstable against one.", "The values with spin–orbit coupling rest on a further run, with no atom moved. All the others leave it out. In our tests on six compounds, our DFT code and VASP differed by 0.01 eV per atom on average in the coupling's effect on the formation energy.", "The hull is built from a list of measured and predicted phases of these elements, in the same method. Most of those were relaxed by a learned potential and then loosely by DFT, which in a few left the potential's cell as it was.", "In our tests the cohesive energies of 22 transition metals missed by 0.4 eV per atom on average, and a compound carries its elements' errors in proportion.", "The states at the Fermi level are averaged over about 0.1 eV.", "The formation energy is relative to hcp Sc (ferromagnetic in r²SCAN, unlike the real metal; the moments lower that metal by about 40 meV per Sc atom), fcc Rh, fcc Pt and grey Sn.", "Our list of phases has no other structure of this formula, so none was compared.", "r²SCAN puts grey tin, the reference for Sn, about 0.1 eV per atom too far below white tin, the metal (against the real difference in Mehl et al., arXiv:2010.07168). So a metal's formation energy can be about 0.1 eV too high for each Sn atom, as our fit to measured intermetallics also finds, with a wide scatter. That changes its energy above the hull only where elemental Sn is a competing phase."], "values": {"formation_energy_eV_per_atom": -0.901, "energy_above_hull_meV_per_atom": 83, "cohesive_energy_eV_per_atom": 5.5, "band_gap_eV": 0.0, "states_at_fermi_level_per_eV_per_atom": 0.56, "unenhanced_sommerfeld_coefficient_mJ_per_K2_per_mol_of_atoms": 1.32, "density_g_per_cm3": 11.24, "volume_Å3_per_atom": 17.04, "magnetic_order": "none", "formation_energy_with_spin_orbit_eV_per_atom": -0.882, "band_gap_with_spin_orbit_eV": 0.0, "states_at_fermi_level_with_spin_orbit_per_eV_per_atom": 0.56, "dimensions_of_bonding": 3, "is_polar": false, "nearest_neighbours_Å": {"Rh–Sn": 2.81, "Sc–Pt": 2.81, "Sc–Rh": 2.81}, "neighbours": {"Sc": "4 Rh at 2.81 Å, 4 Pt at 2.81 Å and 6 Sn at 3.24 Å", "Rh": "4 Sc at 2.81 Å, 4 Sn at 2.81 Å and 6 Pt at 3.24 Å", "Pt": "4 Sc at 2.81 Å, 4 Sn at 2.81 Å and 6 Rh at 3.24 Å", "Sn": "4 Rh at 2.81 Å, 4 Pt at 2.81 Å and 6 Sc at 3.24 Å"}, "lowest_mixture_of_other_formulas": [{"formula": "ScRh2Sn", "space_group": "I4/mmm", "share_of_atoms": 0.455, "formation_energy_eV_per_atom": -0.942, "structure_is_from": "OQMD"}, {"formula": "ScPtSn", "space_group": "F-43m", "share_of_atoms": 0.273, "formation_energy_eV_per_atom": -1.107, "structure_is_from": "OQMD"}, {"formula": "ScPt3", "space_group": "Pm-3m", "share_of_atoms": 0.182, "formation_energy_eV_per_atom": -1.119, "structure_is_from": "the Materials Project"}, {"formula": "RhPtSn2", "space_group": "P-3m1", "share_of_atoms": 0.091, "formation_energy_eV_per_atom": -0.565, "structure_is_by_analogy": true}], "energy_above_that_mixture_meV_per_atom": 83}, "structure": {"cell": {"a": 6.485}, "sites": [["Sc", "4a", 0, 0, 0], ["Rh", "4c", 0.25, 0.25, 0.25], ["Pt", "4d", 0.75, 0.75, 0.75], ["Sn", "4b", 0.5, 0.5, 0.5]], "relaxed_in": "r²SCAN", "before_relaxation": {"source": "a calculated one from the Alexandria database", "space_group": "F-43m", "cell": {"a": 6.53}, "sites": [["Sc", "4a", 0, 0, 0], ["Rh", "4c", 0.25, 0.25, 0.25], ["Pt", "4d", 0.75, 0.75, 0.75], ["Sn", "4b", 0.5, 0.5, 0.5]]}}, "notes_on_the_results": {"notes": ["The ScPtSn in the mixture lies 28 meV per atom below a measured form, which is in space group P-62c (COD 7222598).", "No lower state came from starting with parallel or opposed spins. The first, coarse run had moments, which died in the relaxation."]}, "run_times": {"relaxation_and_ground_state": ["The learned potential PET-MAD, first guess at the structure, which DFT may not use (4 atoms): 15 s on 4 vCPUs (AMD EPYC).", "Our DFT code, r²SCAN single point, 7 runs: from 9 s (4 atoms, 8×8×8 k-mesh, spin-polarised, light settings) to 36 s (8 atoms, 256 k-points, spin-polarised, light settings) on 4 vCPUs (Intel Xeon), summing to 1.8 min.", "Our DFT code, r²SCAN relaxation, 3 runs (4 atoms, 4 steps): from 18 s (8×8×8 k-mesh, spin-polarised) to 33 s (15×15×15 k-mesh) on 4 vCPUs (Intel Xeon), summing to 73 s.", "Our DFT code, r²SCAN single point with band energies (4 atoms, 9×9×9 k-mesh, bands at 108 k-points): 16 s on 4 vCPUs (Intel Xeon).", "Our DFT code, r²SCAN single point with density of states (4 atoms, 2,000 k-points): 20 s on 4 vCPUs (Intel Xeon).", "Our DFT code, r²SCAN+SOC single point with density of states (4 atoms, 2,000 k-points): 12 s on 16 vCPUs (AMD EPYC).", "Together these used 19 vCPU-minutes."]}}